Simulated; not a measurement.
{"formula": "Ca8Al3", "space_group": "P-1", "property": "surface energy and work function", "of": {"face": "(0 1 0)", "terminations": ["half a plane of Ca, with Al at 0.50 Å and 2 Ca at 0.84 Å beneath it as cut", "half a plane of Ca, with Ca2Al at 0.79 Å beneath it as cut"]}, "method": {"name": "r²SCAN on a slab", "program": "dft", "known_error": "In our r²SCAN tests on four faces of Fe and Ni, work functions were 0.25 to 1.0 eV too low, and Fe's mean surface energy matched measurement; other magnets' are untested."}, "notes": ["The slab was started in the crystal's magnetic order, and no other was tried at the face.", "The surface stress is rough: in our test on one face of a metal, it went from 0.8 to 1.9 N/m with the mesh and the thickness.", "The cut leaves half of one plane on each side, and a face that ends in a whole plane can have very different values.", "The cut breaks 15.7 Ca–Ca (3.43 to 3.93 Å) and 11.2 Ca–Al (3.17 to 3.61 Å) bonds per nm², for the two new faces together.", "The slab's two sides differ, so its energy and stress are their means, and any pair of numbers is in the order of the terminations.", "The slab is bare and stoichiometric. A learned potential (PET-OMat) chose its cut and starting positions, from which r²SCAN relaxed it, with its middle held. A reconstruction may have been missed, and no other thickness was tried."], "caution": "The crystal's structure or ground state is in some doubt; see the notes after the results.", "values": {"mean_surface_energy_J_per_m2": 0.72, "work_function_eV": [3.01, 2.79], "mean_tensile_surface_stress_averaged_over_directions_N_per_m": 0.4, "outer_atoms_move_out_from_slab_middle_A": [{"Ca": 0.03}, {"Ca": -0.11}]}, "structure": {"cell": {"a": 9.463, "b": 9.54, "c": 9.608, "alpha": 99.04, "beta": 100.94, "gamma": 119.75}, "sites": [["Ca", "2i", 0.033, 0.702, 0.1494], ["Ca", "2i", 0.0439, 0.7102, 0.7969], ["Ca", "2i", 0.1677, 0.122, 0.3901], ["Ca", "2i", 0.2018, 0.4974, 0.6107], ["Ca", "2i", 0.2742, 0.152, 0.8004], ["Ca", "2i", 0.3793, 0.4006, 0.149], ["Ca", "2i", 0.4206, 0.7687, 0.3937], ["Ca", "2i", 0.4622, 0.0612, 0.1707], ["Al", "1a", 0, 0, 0], ["Al", "1h", 0.5, 0.5, 0.5], ["Al", "2i", 0.1762, 0.8403, 0.5262], ["Al", "2i", 0.3267, 0.6623, 0.9998]], "relaxed_in": "r²SCAN", "starting_structure": "a calculated one from the Materials Project", "slab": {"atoms": 88, "thickness_A": 15.8, "surface_cell": {"a": 9.61, "b": 18.93, "gamma": 100.9}}}, "ground_state": {"method": "r²SCAN", "program": "dft", "energy_above_hull_meV_per_atom": 0, "magnetic_order": "ferromagnetic", "kind_of_order_is_decided_in_this_method": false}, "notes_on_the_results": {"notes": ["Another cut of this face gives 0.69 J/m², as the mean of its two sides.", "Another cut of this face gives 0.75 J/m².", "The remaining notes are on the crystal's structure and ground state.", "The magnetic order is undecided, since a rougher run with opposed spins, which are slight within the atomic spheres, ended near or below parallel spins and wasn't followed up. DFT often gives a metal weak moments that the real one lacks, so this one's may not be real."]}, "run_times": {"this_property": ["The learned potential PET-OMat, first guess at the structure, which DFT may not use (22 atoms): 7 s on 4 vCPUs (Intel Xeon).", "The learned potential PET-OMat, screening and relaxations of candidate slabs, 3 runs (at most 96 atoms): from 88 s (1 face) to 7.4 min (13 faces) on 16 vCPUs (AMD EPYC), summing to 11 min.", "r²SCAN relaxation in a fixed cell, 7 runs (spin-polarised, cell with vacuum): from 7.8 min (44 atoms, 16 k-points, 5 steps) to 24 min (88 atoms, 8 k-points, 6 steps) on 16 vCPUs (Intel Xeon), summing to 95 min.", "r²SCAN relaxation in a fixed cell (88 atoms, 8 k-points, spin-polarised, cell with vacuum, 6 steps): 19 min on 32 vCPUs (Intel Xeon).", "r²SCAN single point, 13 runs (spin-polarised): from 4.0 min (44 atoms, 162 k-points) to 35 min (88 atoms, 18 k-points, cell with vacuum) on 16 vCPUs, summing to 3.0 h.", "Together these used 87 vCPU-hours.", "These runs were for 8 cuts of its faces together."]}}